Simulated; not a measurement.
{"property": "adsorption energy beyond DFT", "adsorbate": "F", "adsorbate_name": "fluorine atom", "adsorbate_formula": "F", "surface": "bare Cu(111)", "series": ["Adsorption of single atoms on bare Cu(111), changing the element", "Adsorption of the radicals CH3, NH2, OH and F on bare Cu(111), changing the element", "Adsorption of F on the close-packed faces of bare metals, changing the metal", "Adsorption of F on bare Cu, changing the face", "Adsorption of F on the metals, nitrides and oxides that meet in selective deposition, changing the surface"], "definition": "The energy of the slab with one adsorbate, less those of the relaxed clean slab and the free adsorbate, so that a negative one means binding. It has no zero-point, thermal or spin–orbit term.", "slab": "The slab was cut from the bulk crystal, with 4 atomic layers. The lowest 2 are held at the bulk's places. Its cell has 64 Cu, and one adsorbate on one side, which is 1.14 per nm².", "structures": "A value beyond DFT is from single points on r²SCAN+rVV10's lattice and structures, and not at its own minimum. The structure with the adsorbate is the lowest found in which it stays whole, from poses that learned potentials proposed. It is bonded to 3 Cu of the surface, in a hollow with no atom of the next layer beneath it.", "methods": {"RPA": "Exact exchange and the RPA's correlation on PBEsol's orbitals, with PAW, cutoffs of 570 eV for the orbitals and 200 eV for the response, and the DFT code's own corrections for that cutoff and for the mesh. It takes the whole slab, without spin, in a cell 20 Å high, with a shifted 2×2 mesh, and the free adsorbate in a box, spin-polarised, with 1 unpaired electron. The slab has Fermi–Dirac smearing of 0.1 eV.", "the functionals": "Plane-wave PAW DFT, with a dipole correction and Gaussian smearing of 0.2 eV, extrapolated to none. r²SCAN+rVV10 relaxed the slabs at a cutoff of 570 eV with a shifted 2×2 mesh, and their energies are single points with a shifted 4×4 mesh. rev-vdW-DF2, vdW-DF2 and RPBE each relaxed the lowest structure and its references again, with no search of its own (so a looser form may be lower in it) and with the slab scaled to its own lattice, at 510 eV (570 for vdW-DF2). The free adsorbate is in a box, at Γ with 0.01 eV of smearing. The DFT code's cutoffs are the middle of a smooth edge, and its single points have its search for lower electronic states. The slab's runs have no spin, and that with the adsorbate was tested for a magnetic state."}, "known_errors": {"beyond DFT": "This sort of face and adsorbate is unchecked against measurements. Against 14 measured energies of H, O, I, CH₃, CO and NO on late transition metals, RPA erred by 0.12 eV (6%) on average, which met our marks; r²SCAN+rVV10 erred by 0.54 eV (27%) in the same cases. In tests of convergence alone, a finer mesh or a higher response cutoff moved the RPA by 0.01 eV (1%) on average.", "the functionals": "Against 21 measured energies of atoms, CH₃, CO and NO on late transition metals, most at a higher coverage than ours, r²SCAN+rVV10 failed our check. It missed them by 0.55 eV on average (23% of their mean), always binding too strongly, and changes between like cases by 0.14 eV (38%). The other methods' errors in the energies were 20% in rev-vdW-DF2, 8% in vdW-DF2 and 8% in RPBE. For CO and NO alone r²SCAN+rVV10's error was 51%, and it put CO on another site on 4 of 5 metals where it is measured on top. None of those adsorbates had F. Against the RPA on its own structures, on Cu, Ru, Mo and TiN, r²SCAN+rVV10 bound molecules more strongly by 0.42 eV on average (44%, in 38 cases), and atoms and radicals by 0.45 eV (12%, in 17). rev-vdW-DF2 did so by 21% and 13%. In 70 random cases, two searches that were at least as thorough as this one differed by over 0.05 eV in five (by up to 1.2 eV, or about 50%), and in a sixth only one of them found a minimum with the molecule whole. So a lower structure is missed in a few per cent or more. In 25 cases, 1.3 to 2 times the area moved the energy by 0.02 eV on average (1%), and 0.19 at most. On ten metallic faces two more held layers moved CO's and O's energies by 0.06 eV on average (2%), and by 0.13 at most."}, "adsorption_energy_eV": {"RPA": -3.4, "r²SCAN+rVV10": -4.05, "rev-vdW-DF2": -4.07, "vdW-DF2": -3.93, "RPBE": -3.63}, "agreement": "All the methods agree on the sign.", "structure": {"about": "In Å, from the slab's nearest atom, with z along the outward normal.", "cell_ang": [[10.07, 0.0, 0.0], [-5.035, 8.721, 0.0], [0.0, 0.0, 23.0]], "adsorbate": ["F 0.02 1.51 1.39"], "nearest_atoms_of_the_slab": ["Cu 0.00 0.00 0.00", "Cu 1.32 2.28 0.00", "Cu -1.31 2.28 0.00", "Cu 2.56 0.05 -0.07", "Cu -2.54 0.05 -0.06", "Cu 0.01 4.46 -0.06", "Cu 1.27 0.79 -2.05", "Cu -1.24 0.79 -2.05", "Cu 0.01 2.96 -2.05", "Cu 1.27 -2.13 -0.05"]}, "run_times": ["the RPA on PBEsol's orbitals, in the DFT code (65 atoms): 94 s on one H200.", "the RPA on PBEsol's orbitals, in the DFT code, 2 runs (1 to 64 atoms): 12 to 100 s each on one H100."]}